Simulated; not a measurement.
{"formula": "Fe2Co5Ir", "space_group": "I4/mmm", "property": "magnetic moments under pressure", "method": {"name": "r²SCAN, from cells of slightly less and more volume with the shape and atoms relaxed, at 0 K", "program": "dft", "known_error": "In our tests of r²SCAN on three strongly magnetic metals, the net moment's fall with pressure was within 12% of the measured one in two of them, but three times too small in YFe₂, and in 29 crystals whose d ln m/d ln V was 1 or more, another meta-GGA found no magnetic order in half, and typically differed by a factor of two in the rest."}, "notes": ["The values leave out spin–orbit coupling.", "The remaining notes are on the crystal's structure and ground state.", "r²SCAN puts the magnetic metals Cr, Fe and Co too low in energy beside many of their compounds, so one that has been made can seem unstable, most of all where that element is among its competing phases.", "The magnetic orders were compared without spin–orbit coupling, which is strong on Ir, and can change which is lowest.", "r²SCAN can give a metal moments that are too large, or that the real one lacks, and can choose the wrong order."], "values": {"log_moment_slope_with_log_volume": 0.45, "hydrostatic_bulk_modulus_GPa": 216}, "structure": {"cell": {"a": 3.978, "c": 11.817}, "sites": [["Fe", "4e", 0, 0, 0.2492], ["Co", "2a", 0, 0, 0], ["Co", "8g", 0, 0.5, 0.1309], ["Ir", "2b", 0, 0, 0.5]], "relaxed_in": "r²SCAN", "starting_structure": "a calculated one from the Alexandria database"}, "ground_state": {"method": "r²SCAN", "program": "dft", "energy_above_hull_meV_per_atom": 22, "magnetic_order": "ferromagnetic"}, "notes_on_the_results": {"notes": ["With 2% less and more volume (steps of 0.02 in ln V), and the shape and atoms relaxed, in the same magnetic order, the pressure changes by +4.53 and −4.10 GPa, which is a bulk modulus of 216 GPa. Each 1% of volume changes a by 0.36% and c by 0.29%.", "The integral of the spin density's size, which is 2.25 μB per atom, changes by −0.90% when squeezed and by +0.90% when stretched, so d ln m/d ln V is 0.45. The net moment changes by −0.117 and +0.116 μB per formula unit."]}, "run_times": {"this_property": ["r²SCAN relaxation in a fixed cell, 7 runs (8 atoms, 972 k-points, spin-polarised): from 15 s (1 step) to 23 s (3 steps) on 16 vCPUs (Intel Xeon), summing to 2.2 min."]}}